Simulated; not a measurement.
{"formula": "CsCuBr3", "space_group": "C222_1", "property": "magnetic ground state among collinear orders", "method": {"name": "r²SCAN+rVV10", "program": "dft", "known_error": "On insulators without a U in our tests, it told rightly whether a magnet has a net moment or is an antiferromagnet in 124 of 135, missed measured ordered moments by 0.4 μB on average, and gave an order to 9 of 22 that really have none. Its competing phases and elements may have used any of our builds. Put on one zero, their energies agreed within 0.13 meV per atom in nine of ten, but about one magnetic run in fifty ended in another state."}, "notes": ["The moments are spins alone, and a site's is that within a sphere whose radius is about 0.4 of its atom's shortest bond.", "A label such as Br2 counts that element's sites, in the structure's order.", "Without a U, the gap in r²SCAN+rVV10 of a compound with moments on an open d shell can be several times too narrow."], "caution": "Some of these results are doubtful; see the notes after them.", "structure": {"cell": {"a": 7.548, "b": 12.675, "c": 12.459}, "sites": [["Cs", "4a", 0.0191, 0, 0], ["Cs", "4b", 0, 0.6756, 0.25], ["Cu", "8c", 0.0107, 0.3431, 0.1227], ["Br", "4a", 0.5114, 0, 0], ["Br", "4b", 0, 0.1902, 0.25], ["Br", "8c", 0.2079, 0.2613, 0.4884], ["Br", "8c", 0.2445, 0.4245, 0.2265]], "relaxed_in": "r²SCAN+rVV10", "starting_structure": "a calculated one from the Materials Project"}, "values": {"magnetic_order": "antiferromagnetic", "kind_of_order_is_decided_in_this_method": true, "net_moment_μB_per_formula_unit": 0.0, "site_moments_μB": {"Cu": [0.39, -0.39], "Br2": [0.14, -0.14], "Br3": [0.06, -0.06], "Br4": [0.05, -0.05]}, "list_of_orders": [{"order": "the ground state's order (spins opposed in none of the Cu–Cu pairs at 3.20 Å, all at 4.99 Å, none at 5.39 Å and all at 7.38 Å)", "energy_meV_per_magnetic_atom": -32}, {"order": "spins opposed in all of the Cu–Cu pairs at 3.20 Å, all at 4.99 Å, none at 5.39 Å and none at 7.38 Å", "energy_meV_per_magnetic_atom": -29}, {"order": "spins opposed in none of the Cu–Cu pairs at 3.20 Å, all at 4.99 Å, all at 5.39 Å and all at 7.38 Å", "energy_meV_per_magnetic_atom": -22}, {"order": "spins opposed in all of the Cu–Cu pairs at 3.20 Å, all at 4.99 Å, all at 5.39 Å and none at 7.38 Å", "energy_meV_per_magnetic_atom": -21}, {"order": "no moments", "energy_meV_per_magnetic_atom": 0}]}, "ground_state": {"method": "r²SCAN+rVV10", "program": "dft", "energy_above_hull_meV_per_atom": 0}, "notes_on_the_results": {"notes": ["By their coarse meshes of k-points, the list's energies can be several meV off.", "Spins are parallel out to 3.18 Å, and opposed in all of the Cu–Cu pairs at 5.02 Å and in none at 5.40 Å. The spins form (010) layers 2.4 to 4.0 Å apart, two up and two down. The pairs that Br bridges at over 140° are Cu–Br–Cu at 5.02 Å (180°), all opposed; and Cu–Br–Cu at 5.40 Å (178°), all parallel.", "This is the lowest state found from 11 collinear starts. The list's distances and energies, per Cu, are from rougher runs with fewer k-points, on the structure relaxed from parallel spins. With the two compared states relaxed and with the full k-points, this state lies 35 meV per Cu below the state without moments. The list leaves out further states, from −10.6 up."]}}